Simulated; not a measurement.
{"formula": "KCrF3", "space_group": "I4/mcm", "property": "orbital make-up of the electronic states", "method": {"name": "r²SCAN+U (U = 1 eV on Cr), with Löwdin's projections of the states", "program": "our DFT code", "known_error": "In our tests on eleven compounds of Cr to Ni, VASP's U, which acts on other orbitals than our DFT code's, gave the d states 1 to 9 points more of the valence edge, in one made the lowest empty state another band's, and moved the d states' centre up by up to 0.4 eV and the anion's p down by up to 0.6 in the five where those were compared, while another choice of orbitals often changes a share by 10 to 60% of itself."}, "notes": ["Our DFT code projects the states on free atoms' orbitals, made orthogonal by Löwdin's method, and our own script averages over energy, so counts and shares are approximate.", "A shell's centre is the mean energy of the middle 80% of its filled states, over all its element's atoms, and its marks are the means around their 10% and 90% points. Its count includes its share of the bonds, so a formally empty shell has one too.", "What a shell has below the lowest energy that is counted, as in the 2s bands of N, O and F, is left out, so its count can be short.", "Energies are from the valence-band top, and states are counted down to −12 eV, or −17 for K 3p. A shell may have gaps between its marks, so its centre is a mean and needn't be a level. Weight in a distant band can pull a mark far out, and the centre too.", "The U lowers the filled states of the shell that it acts on and raises the empty ones, so these figures depend on its size.", "The shares of the highest filled and the lowest empty state are means over any states that are degenerate with them. Those within 0.3 eV can differ, since a flatter band nearby can outweigh that state.", "The rest of the states lies in shells that aren't named, such as most elements' outer s, or in no orbital, as between the atoms. Most metals' empty p shells aren't projected on, so their neighbours' counts and shares take in part of that weight.", "The remaining notes are on the crystal's structure and ground state.", "In our tests on five chlorides and bromides, the gap in r²SCAN with a U was up to 1.5 eV too narrow. We have tested no fluoride, whose gap may be several eV too narrow.", "r²SCAN+U can choose the wrong magnetic order, or give one to a crystal that really has none."], "caution": "The crystal's structure or ground state is in some doubt; see the notes after the results.", "structure": {"cell": {"a": 6.055, "c": 8.004}, "sites": [["K", "4a", 0, 0, 0.25], ["Cr", "4d", 0, 0.5, 0], ["F", "4b", 0, 0.5, 0.25], ["F", "8h", 0.2297, 0.7297, 0]], "relaxed_in": "r²SCAN+U (U = 1 eV on Cr)", "starting_structure": "a measured one from the Crystallography Open Database"}, "values": {"filled_shells": {"K 3p": {"electrons_per_atom": 6.0, "centre_eV": -14.75, "lower_mark_eV": -14.8, "upper_mark_eV": -14.7}, "Cr 3d": {"electrons_per_atom": 4.3, "centre_eV": -2.0, "lower_mark_eV": -7.0, "upper_mark_eV": -0.3}, "F 2p": {"electrons_per_atom": 5.7, "centre_eV": -6.41, "lower_mark_eV": -7.6, "upper_mark_eV": -5.5}}, "shares_within_0.3_eV_of_the_valence_band_top_percent": {"Cr 3d": 81, "F 2p": 11, "the rest": 8}, "shares_within_0.3_eV_of_the_conduction_band_bottom_percent": {"Cr 3d": 81, "F 2p": 11, "the rest": 8}, "shares_of_the_highest_filled_state_percent": {"Cr 3d": 78, "F 2p": 13, "the rest": 9}, "shares_of_the_lowest_empty_state_percent": {"Cr 3d": 83, "F 2p": 8, "the rest": 9}}, "ground_state": {"method": "r²SCAN+U", "program": "our DFT code", "energy_above_hull_meV_per_atom": 46, "magnetic_order": "antiferromagnetic"}, "notes_on_the_results": {"notes": ["The highest energy at which K 3p holds most of the states is −14.63 eV, and the next band begins 6.00 eV above that.", "The remaining notes are on the crystal's structure and ground state.", "The lowest calculated mixture of competing phases rests on the fitted energy of Cr, with which that metal's compounds are usually off by 0.1 eV for each of its atoms, and seldom by over 0.3. Alloys and other metal-rich compounds of Cr are left out in r²SCAN+U, and one of them might lower the mixture.", "The electrons with a U may settle in several states, and this is the lowest that a search found in this cell."]}, "run_times": {"this_property": ["Our DFT code, r²SCAN+U single point with density of states (20 atoms, 48 k-points, 567-point k-mesh for the density of states, spin-polarised): 34 s on 16 vCPUs (AMD EPYC)."]}}